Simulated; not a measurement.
{"formula": "La2SnSe", "space_group": "Cmcm", "property": "orbital make-up of the electronic states", "method": {"name": "r²SCAN+rVV10, with Löwdin's projections of the states", "program": "our DFT code", "known_error": "In our tests on 61 crystals, our DFT code and VASP agreed within 0.05 eV on a centre and 1 point on a share nine times in ten, but another choice of orbitals often changes a share by 10 to 60% of itself, and typically moves a centre by 0.1 eV, or by 0.3 for an early metal's d and 0.7 for a metal's p."}, "notes": ["Our DFT code projects the states on free atoms' orbitals, made orthogonal by Löwdin's method, and our own script averages over energy, so counts and shares are approximate.", "A shell's centre is the mean energy of the middle 80% of its filled states, over all its element's atoms, and its marks are the means around their 10% and 90% points. Its count includes its share of the bonds, so a formally empty shell has one too.", "Energies are from the Fermi level, and states are counted down to −12 eV, or −17 for La 5d, Sn 5s, Sn 5p and Se 4p. A shell may have gaps between its marks, so its centre is a mean and needn't be a level. Weight in a distant band can pull a mark far out, and the centre too.", "Densities of states are of both spins, and are converged to about 5%, except beside narrow peaks and in dips. Those at the Fermi level are averaged over about 0.1 eV, so beside a steep edge they take in its tail.", "The rest of the states lies in shells that aren't named, such as most elements' outer s, or in no orbital, as between the atoms. Most metals' empty p shells aren't projected on, so their neighbours' counts and shares take in part of that weight.", "The d shell of La is wide enough to take in part of the neighbours' states, so its weight in the filled states and at the Fermi level can be too high.", "The f shell of La is empty in the free atom, so its count is mixed in from other states, and its weight in the filled states and at the Fermi level depends much on the projection.", "These states are calculated without spin–orbit coupling, which would split Se 4p and Sn 5p."], "structure": {"cell": {"a": 4.518, "b": 24.175, "c": 4.424}, "sites": [["La", "4c", 0, 0.0677, 0.25], ["La", "4c", 0, 0.3151, 0.25], ["Sn", "4c", 0, 0.455, 0.25], ["Se", "4c", 0, 0.191, 0.25]], "relaxed_in": "r²SCAN+rVV10", "starting_structure": "a calculated one from the Alexandria database"}, "values": {"filled_shells": {"La 5d": {"electrons_per_atom": 2.2, "centre_eV": -2.46, "lower_mark_eV": null, "upper_mark_eV": -0.4}, "La 4f": {"electrons_per_atom": 0.1, "centre_eV": -2.09, "lower_mark_eV": -4.7, "upper_mark_eV": -0.1}, "Sn 5s": {"electrons_per_atom": 1.3, "centre_eV": -7.35, "lower_mark_eV": -8.7, "upper_mark_eV": -5.2}, "Sn 5p": {"electrons_per_atom": 2.7, "centre_eV": -2.11, "lower_mark_eV": -4.3, "upper_mark_eV": -0.9}, "Se 4p": {"electrons_per_atom": 4.5, "centre_eV": -4.34, "lower_mark_eV": -5.0, "upper_mark_eV": -3.8}}, "states_at_the_fermi_level_per_eV_per_atom": 0.59, "mean_states_per_eV_per_atom_in_ranges_from_the_fermi_level": {"−1.5 to 0 eV": 0.47, "−0.3 to 0 eV": 0.42, "0 to 0.3 eV": 0.71, "0 to 1.5 eV": 1.99}, "shares_at_the_fermi_level_percent": {"La 5d": 69, "La 4f": 13, "Sn 5p": 10, "Se 4p": 3, "the rest": 5}, "states_at_the_fermi_level_per_eV_per_atom_of_its_element": {"La 5d": 0.81, "La 4f": 0.16, "Sn 5s": 0.007, "Sn 5p": 0.23, "Se 4p": 0.074}}, "ground_state": {"method": "r²SCAN+rVV10", "program": "our DFT code", "energy_above_hull_meV_per_atom": 35, "magnetic_order": "none"}, "notes_on_the_results": {"notes": ["Part of La 5d lies far down, among the s bands, which pull its lower mark down to −7.1 eV, so that isn't given as a value.", "Within 1.5 eV of the Fermi level the density of states, per eV and atom and averaged over about 0.1 eV, is highest (7.72) at the upper end of that range. Within 1.5 eV of the Fermi level it is lowest (0.25) at −1.20 eV.", "The remaining notes are on the crystal's structure and ground state.", "Another structure of this formula, one from Alexandria in space group I4_1/amd, lies 23 meV per atom below the crystal."]}, "run_times": {"this_property": ["Our DFT code, r²SCAN+rVV10 single point with density of states (8 atoms, 8×8×8 k-mesh, 15×15×15 k-mesh for the density of states): 46 s on 16 vCPUs (AMD EPYC)."]}}